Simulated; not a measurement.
{"formula": "K4(CO3)2·3H2O", "space_group": "C2/c", "property": "band gap under pressure", "method": {"name": "r²SCAN+rVV10, from cells of slightly less and more volume with the shape and atoms relaxed, at 0 K", "program": "dft", "known_error": "In our tests of r²SCAN on nine mostly stiff crystals without moments, the gap's dE/d ln V was on average 1.0 eV from the measured one and its dE/dP 7 meV per GPa, though a soft crystal's error per GPa can be many times that."}, "notes": ["The remaining notes are on the crystal's structure and ground state.", "The gap in r²SCAN+rVV10 is typically 20 to 30% too narrow, by our tests."], "values": {"gap_slope_with_pressure_meV_per_GPa": 117, "gap_slope_with_log_volume_eV": -4.4, "least_direct_gap_slope_with_log_volume_eV": -4.98, "hydrostatic_bulk_modulus_GPa": 37.5}, "structure": {"cell": {"a": 11.743, "b": 13.552, "c": 7.032, "beta": 120.51}, "sites": [["K", "4e", 0, 0.1135, 0.25], ["K", "4e", 0, 0.8159, 0.25], ["K", "8f", 0.1448, 0.3506, 0.5434], ["H", "8f", 0.0689, 0.453, 0.8481], ["H", "8f", 0.1771, 0.0275, 0.6287], ["H", "8f", 0.2128, 0.0721, 0.0478], ["C", "8f", 0.1913, 0.3249, 0.1509], ["O", "4e", 0, 0.4998, 0.25], ["O", "8f", 0.1047, 0.2693, 0.1546], ["O", "8f", 0.1478, 0.041, 0.08], ["O", "8f", 0.1748, 0.3566, 0.9643], ["O", "8f", 0.2033, 0.1506, 0.6663]], "relaxed_in": "r²SCAN+rVV10", "starting_structure": "a measured one from the Crystallography Open Database"}, "ground_state": {"method": "r²SCAN+rVV10", "program": "dft", "energy_above_hull_meV_per_atom": 0, "band_gap_eV": 4.86, "magnetic_order": "none"}, "notes_on_the_results": {"notes": ["With 2% less and more volume (steps of 0.02 in ln V), and the shape and atoms relaxed, the pressure changes by +0.79 and −0.71 GPa, which is a bulk modulus of 37.5 GPa. Each 1% of volume changes a by 0.44%, b by 0.29% and c by 0.33%, and the angles too.", "The r²SCAN+rVV10 gap changes by +88 meV when squeezed and by −88 meV when stretched, so dE/d ln V is −4.40 eV and dE/dP is 117.2 meV per GPa.", "The least direct gap changes by +100 meV when squeezed and by −100 meV when stretched, so its dE/d ln V is −4.98 eV and its dE/dP is 132.7 meV per GPa."]}, "run_times": {"this_property": ["r²SCAN+rVV10 relaxation in a fixed cell, 9 runs (42 atoms, 90 k-points): from 22 s (3 steps) to 62 s (5 steps) on 16 vCPUs, summing to 5.3 min.", "r²SCAN+rVV10 single point with band energies, 3 runs (42 atoms, 24 k-points): from 13 s (bands at 41 k-points) to 15 s (bands at 51 k-points) on 16 vCPUs (AMD EPYC), summing to 42 s.", "Together these used 96 vCPU-minutes."]}}